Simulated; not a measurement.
{"formula": "Ni4Pt2Ge", "space_group": "P1", "property": "magnetic ground state among collinear orders", "method": {"name": "r²SCAN", "program": "dft", "known_error": "On metals of V to Ni other than oxides and halides in our tests, it told rightly whether a magnet has a net moment or is an antiferromagnet in 82 of 96, made strong magnets' net moments 14% too large on average, and gave moments to 13 of 22 that have no magnetic order. Its competing phases and elements may have used any of our builds. Put on one zero, their energies agreed within 0.13 meV per atom in nine of ten, but about one magnetic run in fifty ended in another state."}, "notes": ["The moments are spins alone, and a site's is that within a sphere whose radius is about 0.4 of its atom's shortest bond.", "A label such as Ni1 counts that element's sites, in the structure's order.", "The values with spin–orbit coupling rest on a further run, with no atom moved and the spins started along c. All the others leave it out.", "Moments that are too large can reverse the polarisation's sign, as they do in iron.", "In our tests r²SCAN made most magnetic metals' net moments too large, a few by over half. A weak moment can be several times too large, and even a large one may not be real."], "caution": "Some of these results are doubtful; see the notes after them.", "values": {"magnetic_order": "ferromagnetic", "kind_of_order_is_decided_in_this_method": true, "net_moment_μB_per_formula_unit": 2.47, "magnetisation_T": 0.33, "site_moments_μB": {"Ni1": 0.47, "Ni2": 0.59, "Ni3": 0.65, "Ni4": 0.49, "Ni5": 0.64, "Ni6": 0.61, "Ni7": 0.56, "Ni8": 0.73, "Pt1": 0.15, "Pt2": 0.17, "Pt3": 0.18, "Pt4": 0.16}, "spin_polarisation_at_fermi_level_percent": -52, "with_spin_orbit": {"sizes_of_spin_moments_μB": {"Ni": {"from": 0.42, "to": 0.68}, "Pt": 0.15}, "net_spin_moment_μB_per_formula_unit": 2.29}, "without_it_on_the_same_k_points": {"sizes_of_spin_moments_μB": {"Ni": {"from": 0.46, "to": 0.72}, "Pt": 0.17}, "net_spin_moment_μB_per_formula_unit": 2.46}, "list_of_orders": [{"order": "parallel spins", "energy_meV_per_magnetic_atom": 0}, {"order": "spins opposed in none of the Ni5–Ni7 pairs at 2.49 Å, none of the Ni4–Ni8 pairs at 2.56 Å, all of the Ni1–Ni4 pairs at 2.58 Å, none of the Ni2–Ni6 pairs at 2.60 Å and all of the Ni1–Ni2 pairs at 2.81 Å", "energy_meV_per_magnetic_atom": 8.3}, {"order": "spins opposed in none of the Ni2–Ni6 pairs at 2.60 Å and all of the Ni1–Ni2 pairs at 2.81 Å (0.4 to 0.7 μB on only 3/4 of the Ni)", "energy_meV_per_magnetic_atom": 10.3}]}, "structure": {"cell": {"a": 5.295, "b": 5.724, "c": 6.396, "alpha": 69.12, "beta": 88.66, "gamma": 76.01}, "sites": [["Ni", "1a", 0, 0, 0], ["Ni", "1a", 0.0466, 0.6881, 0.458], ["Ni", "1a", 0.1113, 0.4193, 0.8635], ["Ni", "1a", 0.1857, 0.1284, 0.3008], ["Ni", "1a", 0.3893, 0.2533, 0.6005], ["Ni", "1a", 0.5334, 0.7021, 0.4555], ["Ni", "1a", 0.755, 0.8555, 0.7308], ["Ni", "1a", 0.911, 0.2794, 0.5839], ["Pt", "1a", 0.3261, 0.5694, 0.165], ["Pt", "1a", 0.623, 0.4125, 0.8594], ["Pt", "1a", 0.6992, 0.1141, 0.3181], ["Pt", "1a", 0.8289, 0.5813, 0.1569], ["Ge", "1a", 0.2283, 0.8483, 0.7033], ["Ge", "1a", 0.4716, 0.0041, 0.0253]], "relaxed_in": "r²SCAN", "starting_structure": "a calculated one from the Alexandria database"}, "ground_state": {"method": "r²SCAN", "program": "dft", "energy_above_hull_meV_per_atom": 86}, "notes_on_the_results": {"notes": ["By their coarse meshes of k-points, the list's energies can be several meV off.", "The polarisation is averaged over about 0.1 eV, and is negative since it favours the minority spin.", "This is the lowest state found from 46 collinear starts. The list's distances and energies, per Ni, are from rougher runs with fewer k-points, on the structure relaxed from parallel spins. With the two compared states relaxed and with the full k-points, the best other state lies 7.7 meV per Ni higher. The list leaves out further states, from +11.3 up."]}}